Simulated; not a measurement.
{"defect": "a vacancy of O", "place": "0.9 Å from the electrode's outer plane at interface 2", "stack": "monoclinic HfO₂(001) between TiN(111) electrodes", "series": ["A vacancy of O (3-fold in the interior), in a stack of monoclinic HfO₂(001) between TiN(111) electrodes, by its depth", "A vacancy of O at the interface, for monoclinic HfO₂ between electrodes, by the electrode", "A vacancy of O (4-fold in the interior), in a stack of monoclinic HfO₂(001) between TiN(111) electrodes, by its depth"], "model": "The clean cell has 356 atoms and an area of 159 Å², with sides of 15.3 and 10.4 Å. It repeats the electrode and the oxide with no vacuum, so it's a shorted capacitor with two interfaces, whose outer planes of metal are 18.3 Å apart. The electrode is 7 atomic planes of rock-salt TiN(111), ending in Ti. It's strained by +2.5% and 0.0% in the plane, to fit the oxide, which has r²SCAN's lattice. The oxide has its exact formula, with no further oxygen for the electrode. From interface 1 to 2, its planes of 12 cations have 12, 24, 24, 24, 24, 24 and 12 O atoms before, between and after them. The learned potential PET-MAD annealed its faces from 2200 K, with springs that kept the electrode whole and the layers from mixing. r²SCAN took the lowest of 3 such stacks, tried 28 local disturbances on it (none of the last round lowered it by over 0.06 eV), and relaxed its atoms and period. It is one model, and a real interface has many structures.", "method": "Plane-wave PAW DFT, with waves that fade out about a cutoff of 510 eV and end at 561, a shifted 2×2×1 k-mesh and 0.2 eV of Gaussian smearing, extrapolated to none. The meta-GGA r²SCAN relaxed all the atoms. The screened hybrid HSE06, the meta-GGA LAK and the GGA PBEsol are single points on its structures. Each functional's last run had a search for lower electronic states, and a free spin unless a note says otherwise. A hybrid gives the oxide the widest gap of these, and is the least suited to the metal. The learned potential PET-MAD relaxed 11 starts at this site. r²SCAN relaxed 1 of the resulting forms. Before r²SCAN's lowest form was chosen, another learned potential relaxed 64 distortions of the best so far, and r²SCAN relaxed 3 of the new forms that it gave. The lattice is the clean stack's. Every formation energy includes r²SCAN's step to a 4×4×1 mesh, which is +0.00 eV. The oxide's band edges are its bulk's in the same functional, lined up by the potential at its inner atoms. The cell is neutral, so any charge on the defect comes from the electrodes, whose Fermi level sets it. Every value is for this cell's 6.3 × 10¹³ defects per cm², with no correction to a lone defect. Inside the oxide that density favours smaller charges, lowers a positive defect's levels and raises a negative one's. No value has vibrations or temperature.", "known_errors": "Against 10 measured barriers for electrons, in stacks with stoichiometric interfaces, HSE06 was 1.34 eV off on average (42% of their size), mostly too low. That failed our check, as it did no better between like cases than predicting no change. Against 8 measured barriers for electrons, in stacks with oxidised interfaces, HSE06 was 0.80 eV off on average (25% of their size), mostly too low. That failed our check, as it did no better between like cases than predicting no change. A defect's shift of the barrier had the measured sign in 9 of 9 cases in HSE06, as a median over sites, though 7 of those medians were under 0.1 eV. No formation energy or size of a shift was checked. Where this model's barriers differ from a real gate's, a defect inside the oxide can take another charge there, and its energy differs by about its charge times that. In r²SCAN, doubling the cell's area (at one k-point) lowered the formation energies of charged defects inside the oxide by 0.07 to 0.21 eV in HfO₂ (four cases, averaging 3.5% of their mean size) and by 0.4 to 0.5 eV in SiO₂ (three, 23%). It moved two in amorphous Al₂O₃ by −0.1 and +0.7 eV, the second of which had rebuilt the small cell's glass, and two at an interface by up to 0.06 eV. A harder search, from other random starts, agreed within 0.02 eV in 22 of 23 sampled cases, and lowered one O vacancy in a glass by 1.4 eV (23%). Both used only PET-MAD. Further starts from another learned potential lowered 5 of 50 cases by over 0.1 eV, by a median of 0.4 eV (19%) and up to 4.8, and the method says whether this case had those. No search annealed, so a lower form can still be missed, above all in a glass.", "notes": ["In PBEsol the oxide's inner atoms hold a little charge at the Fermi level, in the tails of the electrode's states or in states of their own.", "In HSE06 the spins of far atoms differ from the clean stack's, which adds noise to that energy."], "conventions": "A formation energy exchanges atoms with O₂ molecules. Edges and peaks count from the Fermi level, and the near atoms' places from the defect, with z rising through the oxide from interface 1 to 2. The barrier runs from the Fermi level to the oxide's conduction edge. The bands' shift fades towards a far electrode because the two are shorted. The barrier's shift follows that of the bands back to the nearer interface, and a positive one raises the electrode's effective work function. The energy of moving this site's O atom elsewhere is the vacancy's formation energy plus that of the O in its new place, in a separate cell with r²SCAN's structure, so the two don't interact. A negative scavenging energy means that the electrode's interior would take it. An O that is added at the interface often takes another's site and pushes that one along it or into the oxide, so its energy depends on this model's structure.", "the_site_in_the_clean_stack_in_r²SCAN": [{"atom": "O353", "bonds_angstrom": ["Hf 1.98", "Ti 1.99", "Ti 2.02", "Ti 2.10"], "bader_charge": -1.35}], "formation_energy_eV": {"HSE06": 4.99, "LAK": 5.06, "r²SCAN": 5.27, "PBEsol": 5.08}, "scavenging_energies_eV": {"on an inner site of the electrode's N, which is pushed towards the interface or into it": {"HSE06": 5.17, "LAK": 5.18, "r²SCAN": 5.19, "PBEsol": 4.91}, "in a vacancy of N that the electrode already has": {"HSE06": 0.67, "LAK": 0.35, "r²SCAN": 0.43, "PBEsol": 0.52}}, "moving_its_O_to_the_nearer_interface_eV": {"HSE06": -0.35, "LAK": -0.5, "r²SCAN": -0.42, "PBEsol": -0.39}, "electron_barrier_of_the_clean_interface_eV": {"HSE06": 1.21, "LAK": 1.05, "r²SCAN": 0.93, "PBEsol": 0.72}, "shift_of_that_barrier_eV": {"HSE06": 0.02, "LAK": 0.02, "r²SCAN": 0.01, "PBEsol": 0.01}, "agreement_of_the_functionals": {"formation_energy": "the same sign in all, with a spread of 0.28 eV, or 5% of its mean size", "shift_of_the_barrier": "within 0.02 eV of zero in all, with a spread of 0.01 eV"}, "relaxed_structure": {"r²SCAN": {"bonds_angstrom": {"Hf341": {"O329": 2.02, "O317": 2.12, "O323": 2.15, "O354": 2.22, "Ti16": 3.09}, "Ti12": {"N34": 2.06, "N30": 2.06, "N33": 2.09, "O348": 2.22, "O355": 2.33}, "Ti15": {"N32": 2.01, "O354": 2.02, "N33": 2.04, "N37": 2.1, "O347": 2.19}, "Ti16": {"N37": 2.05, "N38": 2.08, "N34": 2.09, "Hf336": 3.04, "Hf341": 3.09}}, "distances_across_the_vacancy_angstrom": {"Hf341–Ti15": {"now": 2.84, "clean": 3.0}, "Hf341–Ti16": {"now": 3.09, "clean": 3.03}, "Ti12–Ti15": {"now": 3.04, "clean": 3.06}, "Ti12–Ti16": {"now": 3.09, "clean": 3.08}, "Ti15–Ti16": {"now": 3.09, "clean": 3.12}, "Hf341–Ti12": {"now": 3.65, "clean": 3.89}}, "broken_bonds_angstrom": {"Hf341–O345": 2.88}, "largest_move_of_a_host_atom_angstrom": {"within 5 Å": 0.23, "beyond": 0.07}, "near_atoms_angstrom": {"Hf341": [0.74, -0.7, -1.53], "Ti12": [-1.37, 0.96, 0.93], "Ti15": [0.09, -1.71, 1.04], "Ti16": [1.72, 0.92, 0.92], "O329": [-0.71, 0.51, -2.23], "N33": [-1.39, -0.78, 2.09], "N34": [0.17, 1.76, 2.04], "N37": [1.7, -0.8, 2.03], "O354": [1.42, -2.42, -0.31], "O347": [-1.4, -2.5, -0.35], "O348": [-1.34, 2.72, -0.42], "O355": [-3.04, 0.15, -0.48], "Ti55": [0.12, 0.1, 3.26], "Ti11": [-2.89, -1.62, 0.96], "Hf338": [-2.39, 1.69, -1.89], "O317": [1.74, 0.3, -3.12], "Ti13": [0.07, 3.5, 1.0], "Hf336": [2.75, 1.77, -1.82], "O323": [1.2, -2.25, -2.94], "N30": [-2.9, 1.8, 2.02], "N32": [0.14, -3.42, 2.08], "N38": [3.21, 1.83, 2.03]}}}, "other_minima_without_the_electronic_search": {"r²SCAN": [{"eV_higher": 0.62}, {"eV_higher": 1.08}, {"eV_higher": 1.27}]}, "electrons": {"HSE06": {"oxide_edges_nearest_the_defect_in_the_clean_stack_eV": {"valence": -4.47, "conduction": 1.21}, "bader_electrons_gained_by_the_electrode": 0.86, "bader_charges": {"Hf341": 1.65, "Ti12": 1.61, "Ti15": 1.45, "Ti16": 1.12}, "their_changes_from_the_clean_stack": {"Hf341": -0.45, "Ti12": -0.22, "Ti15": -0.45, "Ti16": -0.09}, "spin_on_the_near_atoms_muB": 0.19, "shift_of_the_oxide's_bands_eV_by_distance_from_that_interface": {"4 Å": 0.02, "7 Å": 0.01, "9 Å": 0.01, "12 Å": 0.0, "15 Å": 0.0}}, "LAK": {"oxide_edges_nearest_the_defect_in_the_clean_stack_eV": {"valence": -3.76, "conduction": 1.05}, "bader_electrons_gained_by_the_electrode": 0.78, "bader_charges": {"Hf341": 1.55, "Ti12": 1.64, "Ti15": 1.47, "Ti16": 1.21}, "their_changes_from_the_clean_stack": {"Hf341": -0.51, "Ti12": -0.21, "Ti15": -0.45, "Ti16": -0.04}, "spin_on_the_near_atoms_muB": 0.26, "shift_of_the_oxide's_bands_eV_by_distance_from_that_interface": {"4 Å": 0.02, "7 Å": 0.01, "9 Å": 0.01, "12 Å": 0.0, "15 Å": 0.0}}, "r²SCAN": {"oxide_edges_nearest_the_defect_in_the_clean_stack_eV": {"valence": -3.65, "conduction": 0.93}, "bader_electrons_gained_by_the_electrode": 0.81, "bader_charges": {"Hf341": 1.59, "Ti12": 1.58, "Ti15": 1.45, "Ti16": 1.11}, "their_changes_from_the_clean_stack": {"Hf341": -0.48, "Ti12": -0.22, "Ti15": -0.4, "Ti16": -0.08}, "spin_on_the_near_atoms_muB": 0.01, "shift_of_the_oxide's_bands_eV_by_distance_from_that_interface": {"4 Å": 0.01, "7 Å": 0.01, "9 Å": 0.0, "12 Å": 0.0, "15 Å": 0.0}}, "PBEsol": {"oxide_edges_nearest_the_defect_in_the_clean_stack_eV": {"valence": -3.26, "conduction": 0.72}, "bader_electrons_gained_by_the_electrode": 0.79, "bader_charges": {"Hf341": 1.58, "Ti12": 1.49, "Ti15": 1.39, "Ti16": 1.02}, "their_changes_from_the_clean_stack": {"Hf341": -0.43, "Ti12": -0.22, "Ti15": -0.36, "Ti16": -0.12}, "spin_on_the_near_atoms_muB": 0.0, "shift_of_the_oxide's_bands_eV_by_distance_from_that_interface": {"4 Å": 0.01, "7 Å": 0.0, "9 Å": 0.0, "12 Å": 0.0, "15 Å": 0.0}}}, "run_times": ["search of the defect's forms with the learned potential PET-MAD, 5 runs (355 to 357 atoms): 167 to 641 s each on 16 vCPUs (AMD EPYC, Intel Xeon).", "relaxation with r²SCAN, 21 runs (355 to 357 atoms): 173 to 5,204 s each on 32 vCPUs (AMD EPYC, Intel Xeon).", "single point with r²SCAN, 6 runs (355 to 357 atoms): 1,857 to 3,503 s each on 32 vCPUs (AMD EPYC).", "relaxations with a learned potential, and not DFT, 5 runs (355 to 357 atoms): 9 to 15 s each on one shared H100.", "run in the DFT code that needed a larger machine (355 atoms): 2,852 s on 32 vCPUs (AMD EPYC).", "relaxation with r²SCAN (355 atoms): 77 s on one H200.", "single point with r²SCAN, 4 runs (355 to 357 atoms): 121 to 140 s each on one H200.", "run in the DFT code that needed a larger machine, 2 runs (355 to 356 atoms): 721 to 1,029 s each on 60 vCPUs (Intel Xeon).", "single point with HSE06, 6 runs (355 to 357 atoms): 1,436 to 3,213 s each on one H200.", "single point with LAK, 6 runs (355 to 357 atoms): 3,056 to 7,056 s each on 32 vCPUs (AMD EPYC).", "single point with PBEsol, 6 runs (355 to 357 atoms): 675 to 1,166 s each on 32 vCPUs (AMD EPYC, Intel Xeon).", "survey of an interstitial's places with the learned potential PET-MAD, 2 runs (357 atoms): 273 to 488 s each on 16 vCPUs (AMD EPYC).", "single point with r²SCAN, 2 runs (355 to 357 atoms): 113 to 131 s each on one H100."]}